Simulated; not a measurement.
{"material": "bilayer TiCl₂", "family": "bilayers of layered halides, oxides and other crystals", "design": {"layer": "TiCl2"}, "joint": "bilayer TiCl₂", "method": "Two layers in vacuum, at 0 K, with their atoms and lattice relaxed in r²SCAN+rVV10 (PAW, 500 eV, and 700 eV for the lattice). They are also pressed up to 1.2 Å closer and relaxed again, and the lower minimum is kept. Stiffnesses are those between the layers' centres of mass, with each plane of atoms free to move as a whole, and that for shear is the mean of two directions. The parted layers keep the joint's lattice. Where a crystal has two unlike gaps that alternate, only one is calculated. What is given for one layer is the bottom one's, and the top one may differ. A gap under 0.05 eV is given as 0. None is given unless r²SCAN+rVV10's runs agree in each atom's moment and in the direct gap at the zone's centre, and HSE06 keeps the atoms' spins. The starting order of the spins was picked from collinear starts in one layer, in three cells of twice the area, by single points in r²SCAN+rVV10. It needn't be the lowest, or the real crystal's. Another order replaces parallel spins, and a larger cell the layer's own, only if it is over 10 meV lower for each magnetic atom. No other spin state of the atoms, noncollinear order, order between the layers, stacking or charge-density wave is sought. The band gaps weren't checked against measurements.", "check_against_measurements": {"summary": "The gap was compared with those of 43 bulk crystals (Crystallography Open Database), 36 of them with halogens outermost. On the 40 that gave a value it was 0.02 Å too wide on average, and 0.11 Å off in a change between two of them, against 1.0 Å for predicting none. Only three had gaps under 2 Å, which came out about 0.16 Å too narrow, and without them the error is 0.09 Å against 0.46. All but one had at most 8 atoms in a layer's cell, as only half of the list does. The comparison leaves out hydroxides, which are unchecked, and five layers with pnictogens outermost that had been compared earlier, one of which was 1.1 Å wider than its bulk crystal. The stiffnesses were compared with 13 crystals' each, nearly all from a bulk crystal's elastic constants or vibrations, which needn't be a bilayer's. A change in the shear stiffness was off by a factor of 2.3, against 2.7 for predicting none, and one in the normal stiffness by a factor of 2.6, which is no better than predicting none. Without that same pnictogen the factors are 1.5 and 1.9. The work of separation is unchecked.", "properties": {"gap between the layers": {"bar": "met", "least_change_taken_as_resolved": "0.35 Å"}}, "failed": {"normal stiffness": "an error in a change of 0.96 in the logarithm, against a bar of 0.25 and 0.88 for predicting no change"}}, "caution": "Some of these results are doubtful; see the notes after them.", "start": "The layers began as they lie in a crystal whose cell was measured, of space group 164 (the Crystallography Open Database's entry 9009121; Wyckoff, Crystal Structures, volume 1, 1963). Their gap began at 2.94 Å. Once relaxed, they were pressed 1.2 Å closer and relaxed again, which led to the same energy, within 0.002 J/m².", "spins": "In one layer as it began, parallel spins gave a lower energy than none, in r²SCAN+rVV10. Each layer of the joint began with 1 of its 2 magnetic atoms reversed, in a cell of twice the area. In the relaxed bilayer the magnetic atoms' moments, by Hirshfeld's division, have sizes of 1.56 μB on Ti. The cell's net moment is 0.00 μB.", "k_mesh": [9, 15], "values": {"normal_stiffness_GPa_per_nm": 48.7, "breathing_mode_per_cm": 39.2, "breathing_mode_share_of_rigid_motion": 1.0, "shear_stiffness_GPa_per_nm": 11.9, "shear_modes_per_cm": [19.3, 19.5], "gap_between_outermost_nuclei_angstrom": 3.03, "nearest_atoms": "Cl–Cl", "nearest_distance_angstrom": 3.66, "work_of_separation_J_per_m2": 0.209, "rigid_pull_angstrom_and_J_per_m2": [[-0.3605, 0.0506], [-0.1805, 0.0103], [-0.0005, 0.0], [0.1795, 0.0068], [0.3595, 0.0222], [0.5395, 0.0412], [0.7195, 0.0608], [0.8995, 0.0792], [1.0795, 0.0958]], "one_layer_as_it_lies_in_the_joint": {"method": "HSE06 without spin–orbit coupling", "band_gap_eV": 2.41}, "bilayer": {"method": "HSE06 without spin–orbit coupling", "band_gap_eV": 2.38}}, "structure_before_relaxing": {"lattice_angstrom": [[6.1678, 0.0, 0.0], [0.0, 3.561, 0.0], [0.0, 0.0, 25.92]], "symbols": ["Ti", "Cl", "Cl", "Ti", "Cl", "Cl", "Ti", "Cl", "Cl", "Ti", "Cl", "Cl"], "positions_angstrom": [[0.0, 0.0, 10.022], [2.056, 0.0, 8.554], [1.028, 1.78, 11.491], [3.084, 1.781, 10.022], [5.14, 1.78, 8.554], [4.112, 0.0, 11.491], [0.0, 0.0, 15.898], [2.056, 0.0, 14.429], [1.028, 1.78, 17.366], [3.084, 1.781, 15.898], [5.14, 1.78, 14.429], [4.112, 0.0, 17.366]], "layer": [0, 0, 0, 0, 0, 0, 1, 1, 1, 1, 1, 1], "starting_moments_muB": [1.0, 0.0, 0.0, -1.0, 0.0, 0.0, 1.0, 0.0, 0.0, -1.0, 0.0, 0.0]}, "structure": {"lattice_angstrom": [[6.1715, 0.0, 0.0], [0.0, 3.5864, 0.0], [0.0, 0.0, 25.92]], "symbols": ["Ti", "Cl", "Cl", "Ti", "Cl", "Cl", "Ti", "Cl", "Cl", "Ti", "Cl", "Cl"], "positions_angstrom": [[0.022, 0.0, 10.006], [2.104, 0.0, 8.563], [1.027, 1.793, 11.445], [3.108, 1.793, 10.006], [5.19, 1.793, 8.563], [4.113, 0.0, 11.445], [-0.022, 0.0, 15.915], [2.059, 0.0, 14.475], [0.982, 1.793, 17.357], [3.063, 1.793, 15.915], [5.144, 1.793, 14.475], [4.068, 0.0, 17.357]], "layer": [0, 0, 0, 0, 0, 0, 1, 1, 1, 1, 1, 1], "moments_muB": [1.56, -0.03, 0.03, -1.56, 0.03, -0.03, 1.56, -0.03, 0.03, -1.56, 0.03, -0.03]}, "notes_on_the_results": {"warnings": ["The band gaps are those of this static order of the spins, and the bilayer's can depend strongly on the order between its layers. r²SCAN and HSE06 can give ordered moments, and with them a gap, to a crystal that is really a metal."]}, "run_times": ["r²SCAN+rVV10 single points (3 atoms): 10 s on 4 vCPUs (AMD EPYC).", "r²SCAN+rVV10 single points (3 atoms): 18 s on 16 vCPUs (AMD EPYC).", "r²SCAN+rVV10 relaxation of the lattice in the DFT code, 2 runs (12 atoms): 31 to 139 s each on 32 vCPUs (AMD EPYC, Intel Xeon).", "r²SCAN+rVV10 relaxation, 3 runs (6 to 12 atoms): 8 to 47 s each on 32 vCPUs (Intel Xeon).", "r²SCAN+rVV10 single points, 23 runs (12 atoms): 10 to 31 s each on 32 vCPUs (AMD EPYC, Intel Xeon).", "r²SCAN+rVV10 and HSE06 band edges, 2 runs (6 to 12 atoms): 231 to 362 s each on 16 vCPUs (Intel Xeon)."]}